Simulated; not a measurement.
{"formula": "Li11Nb12O36", "space_group": "P1", "property": "Bader charges", "method": {"name": "r²SCAN, with Bader's analysis of the density", "program": "our DFT code", "known_error": "In our tests on over 100 crystals, our DFT code's and VASP's mean charges of an element differed by 0.01 e in the median, and by about 0.3 e at most, in perchlorates, where our DFT code's match a calculation with all the electrons."}, "notes": ["Sites are numbered by element in the order of the structure's list, and are given only where an element's atoms differ by 0.05 e or more.", "A Bader charge is not an oxidation state: in a salt it's usually smaller, and in an alloy it also counts how the atoms share the space.", "Our own script averages the atoms' charges, and gives any maximum of the density on a bond between two like atoms of a non-metal or metalloid to those atoms.", "The remaining notes are on the crystal's structure and ground state.", "Where the moments lie on non-metals, the gap in r²SCAN can be far narrower than a hybrid functional's.", "r²SCAN can choose the wrong magnetic order, or give one to a crystal that really has none."], "caution": "The crystal's structure or ground state is in some doubt; see the notes after the results.", "values": {"mean_charges_e": {"Li": 0.91, "Nb": 2.88, "O": -1.24}, "charges_of_unlike_sites_e": {"O1": -1.26, "O2": -1.26, "O3": -1.27, "O4": -1.25, "O5": -1.26, "O6": -1.26, "O7": -1.19, "O8": -1.26, "O9": -1.26, "O10": -1.27, "O11": -1.17, "O12": -1.26, "O13": -1.22, "O14": -1.26, "O15": -1.25, "O16": -1.26, "O17": -1.26, "O18": -1.25, "O19": -1.26, "O20": -1.25, "O21": -1.26, "O22": -1.25, "O23": -1.27, "O24": -1.27, "O25": -1.26, "O26": -1.26, "O27": -1.26, "O28": -1.23, "O29": -1.26, "O30": -1.15, "O31": -1.28, "O32": -1.26, "O33": -1.26, "O34": -0.79, "O35": -1.2, "O36": -1.26}, "mean_basin_volumes_Å3": {"Li": 3.1, "Nb": 9.1, "O": 13.8}}, "structure": {"cell": {"a": 5.169, "b": 5.494, "c": 25.488, "alpha": 86.64, "beta": 90.07, "gamma": 62.09}, "sites": [["Li", "1a", 0, 0, 0], ["Li", "1a", -0.0077, 0.005, 0.5006], ["Li", "1a", -0.0035, 1.002, 0.7509], ["Li", "1a", 0.1273, 0.7815, 0.2389], ["Li", "1a", 0.3279, 0.3345, 0.8339], ["Li", "1a", 0.3283, 0.3373, 0.5845], ["Li", "1a", 0.3366, 0.3385, 0.0834], ["Li", "1a", 0.3289, 0.3378, 0.3347], ["Li", "1a", 0.6601, 0.6698, 0.6676], ["Li", "1a", 0.6654, 0.667, 0.9177], ["Li", "1a", 0.6614, 0.6739, 0.4191], ["Nb", "1a", 0.0679, 0.9153, 0.1189], ["Nb", "1a", 0.0391, 0.9147, 0.8707], ["Nb", "1a", 0.0379, 0.9179, 0.6211], ["Nb", "1a", 0.0353, 0.9205, 0.3705], ["Nb", "1a", 0.3695, 0.2504, 0.7042], ["Nb", "1a", 0.3803, 0.247, 0.9535], ["Nb", "1a", 0.3698, 0.2531, 0.4547], ["Nb", "1a", 0.441, 0.2099, 0.2034], ["Nb", "1a", 0.7114, 0.5777, 0.2905], ["Nb", "1a", 0.7245, 0.5789, 0.0382], ["Nb", "1a", 0.7064, 0.5826, 0.7875], ["Nb", "1a", 0.7011, 0.5855, 0.5378], ["O", "1a", 0.1038, 0.5398, 0.4077], ["O", "1a", 0.1074, 0.5306, 0.9065], ["O", "1a", 0.1478, 0.3149, 0.0137], ["O", "1a", 0.1419, 0.3235, 0.5143], ["O", "1a", 0.1962, -0.0075, 0.4305], ["O", "1a", 0.1977, -0.0152, 0.9304], ["O", "1a", 0.2908, 0.0797, 0.1381], ["O", "1a", 0.2815, 0.0712, 0.6385], ["O", "1a", 0.3061, 0.74, 0.5552], ["O", "1a", 0.321, 0.7363, 0.0573], ["O", "1a", 0.3262, 0.5366, 0.1617], ["O", "1a", 0.3548, 0.5339, 0.6568], ["O", "1a", 0.4491, 0.8699, 0.2427], ["O", "1a", 0.4384, 0.866, 0.7401], ["O", "1a", 0.4804, 0.6593, 0.3495], ["O", "1a", 0.4769, 0.6535, 0.8472], ["O", "1a", 0.5302, 0.3202, 0.7639], ["O", "1a", 0.5159, 0.3462, 0.2652], ["O", "1a", 0.6152, 0.405, 0.4723], ["O", "1a", 0.6174, 0.4018, 0.9716], ["O", "1a", 0.6419, 0.0695, 0.888], ["O", "1a", 0.6421, 0.0775, 0.3884], ["O", "1a", 0.6928, 0.8642, 0.9889], ["O", "1a", 0.6875, 0.8683, 0.4902], ["O", "1a", 0.7774, 0.2013, 0.0748], ["O", "1a", 0.77, 0.2019, 0.5738], ["O", "1a", 0.8089, -0.0117, 0.6807], ["O", "1a", 0.8373, -0.0064, 0.1827], ["O", "1a", 0.8624, 0.6556, 0.5975], ["O", "1a", 0.8828, 0.6614, 0.0935], ["O", "1a", 0.9568, 0.7378, 0.3061], ["O", "1a", 0.9496, 0.7358, 0.8049], ["O", "1a", 0.9743, 0.4039, 0.7217], ["O", "1a", 1.0038, 0.3891, 0.2272], ["O", "1a", 1.0271, 0.2096, 0.3246], ["O", "1a", 1.023, 0.1985, 0.8232]], "relaxed_in": "r²SCAN", "starting_structure": "a calculated one from the Materials Project"}, "ground_state": {"method": "r²SCAN", "program": "our DFT code", "energy_above_hull_meV_per_atom": 29, "magnetic_order": "ferromagnetic", "kind_of_order_is_decided_in_this_method": false}, "notes_on_the_results": {"notes": ["The remaining notes are on the crystal's structure and ground state.", "The crystal's relaxation moved far from the starting structure.", "The magnetic order is undecided, since the lowest states are too close to rank with confidence."]}, "run_times": {"this_property": ["Our DFT code, r²SCAN single point with Bader charges (59 atoms, 98 k-points, spin-polarised): 6.0 min on 16 vCPUs (AMD EPYC)."]}}